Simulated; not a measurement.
{"formula": "Ca4Ga2Sn5", "space_group": "P2/m", "property": "Bader charges", "method": {"name": "r²SCAN, with Bader's analysis of the density", "program": "our DFT code", "known_error": "In our tests on over 100 crystals, our DFT code's and VASP's mean charges of an element differed by 0.01 e in the median, and by about 0.3 e at most, in perchlorates, where our DFT code's match a calculation with all the electrons."}, "notes": ["Sites are numbered by element in the order of the structure's list, and are given only where an element's atoms differ by 0.05 e or more.", "A Bader charge is not an oxidation state: in a salt it's usually smaller, and in an alloy it also counts how the atoms share the space.", "Our own script averages the atoms' charges, and gives any maximum of the density on a bond between two like atoms of a non-metal or metalloid to those atoms.", "Electrons between the atoms, as in an electride, count as an atom's unless the density has a maximum there.", "The values leave out spin–orbit coupling."], "structure": {"cell": {"a": 7.556, "b": 4.607, "c": 8.732, "beta": 89.96}, "sites": [["Ca", "2m", 0.2458, 0, 0.6159], ["Ca", "2m", 0.2813, 0, 0.134], ["Ga", "2n", 0.4229, 0.5, 0.3804], ["Sn", "1b", 0, 0.5, 0], ["Sn", "2n", 0.0751, 0.5, 0.3452], ["Sn", "2n", 0.3801, 0.5, 0.8719]], "relaxed_in": "r²SCAN", "starting_structure": "a calculated one from the Alexandria database"}, "values": {"mean_charges_e": {"Ca": 1.39, "Ga": -0.67, "Sn": -0.84}, "charges_of_unlike_sites_e": {"Sn1": -0.53, "Sn2": -0.88, "Sn3": -0.95}, "mean_basin_volumes_Å3": {"Ca": 15.7, "Ga": 27.5, "Sn": 37.2}}, "ground_state": {"method": "r²SCAN", "program": "our DFT code", "energy_above_hull_meV_per_atom": 55, "magnetic_order": "none"}, "run_times": {"this_property": ["Our DFT code, r²SCAN single point with Bader charges (11 atoms, 288 k-points): 17 s on 16 vCPUs (AMD EPYC)."]}}